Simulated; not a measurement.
{"formula": "NiRu2Ga3", "space_group": "P4/mmm", "property": "plasma frequency and Fermi velocity", "method": {"name": "r²SCAN", "program": "The DFT code and BoltzTraP2 26.3.1", "known_error": "In our tests on 28 metals, its plasma frequencies missed the measured ones by 13% in the median and were mostly too high, most of all in the magnets Fe and FeSn, at 1.7 and 2.6 times the measured."}, "notes": ["BoltzTraP2 interpolated the bands from 243 irreducible k-points. The sums over the Fermi surface are at 300 K, without spin–orbit coupling. The plasma frequency is Drude's, unscreened. All electrons are taken to have one mean free path λ, which isn't calculated. Correlations that make electrons heavier are left out."], "structure": {"cell": {"a": 3.002, "c": 8.669}, "sites": [["Ni", "1a", 0, 0, 0], ["Ru", "2g", 0, 0, 0.3245], ["Ga", "1d", 0.5, 0.5, 0.5], ["Ga", "2h", 0.5, 0.5, 0.1618]], "relaxed_in": "r²SCAN", "starting_structure": "a calculated one from the Alexandria database"}, "values": {"plasma_frequency_eV": 5.25, "rms_fermi_velocity_1e5_m_per_s": 5.51, "resistivity_times_mean_free_path_1e-16_ohm_m2": 10.8, "lowest_plasma_frequency_eV": 3.74, "highest_plasma_frequency_eV": 5.86, "resistivity_times_mean_free_path_along_best_axis_1e-16_ohm_m2": 8.45, "resistivity_times_mean_free_path_along_worst_axis_1e-16_ohm_m2": 24.5}, "ground_state": {"method": "r²SCAN", "program": "dft", "energy_above_hull_meV_per_atom": 44, "magnetic_order": "none"}, "notes_on_the_results": {"notes": ["The plasma frequency is 5.86 eV in the ab plane and 3.74 along c, with a root mean square of 5.25. On their own k-mesh, these sums have 0.45 states per eV and atom at the Fermi level.", "The resistivity times λ is 8.45 × 10⁻¹⁶ Ω m² in the ab plane and 24.5 along c, with a harmonic mean of 10.8.", "The remaining notes are on the crystal's structure and ground state.", "The crystal lies 44 meV per atom above another structure of this formula, one built by analogy with a form of LiRu₂Ga₃, in space group Cmmm."]}, "run_times": {"this_property": ["r²SCAN single point with band energies, 3 runs (6 atoms, 588 k-points): from 8 s (bands at 105 k-points) to 20 s (bands at 320 k-points) on 4 vCPUs (AMD EPYC), summing to 40 s.", "BoltzTraP2, band interpolation and Boltzmann transport, 2 runs (6 atoms, 7 bands): 13 s (105 irreducible k-points) and 14 s (243 irreducible k-points) on 4 vCPUs (Intel Xeon).", "Together these used 4.5 vCPU-minutes."]}}